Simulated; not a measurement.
{"material": "Hf0.5Zr0.5O2 with Mg on 3.12% of the cation sites and compensating vacancies on 1.56% of the O sites, as a (111) film at +1% biaxial strain", "series": ["Hf0.5Zr0.5O2 with 1 X on cation sites and 1 anion vacancy, in a cell of 32 formula units, as a (111) film at +1% strain: the element X changes", "Hf0.5Zr0.5O2 with 1 Mg on cation sites and 1 anion vacancy, in a cell of 32 formula units, as a (111) film: the strain changes", "Fluorite oxides with 1 Mg on cation sites and 1 anion vacancy, in a cell of 32 formula units, as a (111) film at +1% strain: the host changes"], "method": "Plane-wave PAW DFT in our DFT code, with static nuclei, in a neutral periodic cell of 32 formula units, Zr16Hf15MgO63. Structures were searched with the learned potential PET-MAD, which also proposed the steps, and relaxed on r²SCAN+rVV10's forces at the k-point (¼, ¼, ¼). Values in r²SCAN, PBEsol and LDA are each relaxed again in that functional, on its own lattice, and HSE06's are single points on the r²SCAN+rVV10 structures. Energies, gaps and charges are taken on four k-points that include Γ, after a search for lower electronic states, which also tries spin in the main method, and in the others if the gap is narrow. A gap is between the last filled and the first empty level there, a defect's included. The smooth cutoff is centred at 570 eV, or 510 eV in HSE06. The film is a bulk cell with no surfaces, whose plane is held at this strain from the same composition's stress-free polar phase (positive is tensile). It can stretch and shear out of that plane. The polar phase's long axis is a, its polar and spacer layers alternate along b, and its polar axis is c. Space groups are those of the pure oxides. The starting state was tested for a plateau by relaxing its atoms further, towards 0.001 eV/Å, and then its cell if they moved, and any fall of over 0.5 meV per formula unit was kept. The reversed states and any minimum on a route weren't tested so. The cations are in one fixed quasi-random arrangement. Coordinations are Hoppe's effective ones, with their weighted bond lengths. The dopants' and vacancies' sites aren't searched again in the reversed state, so it can differ in energy. Uniform reversal is a climbing elastic band on which the rows of anions along c are held in step, as is the ions' net shift along a and b. The atoms are otherwise free. A barrier is its top over the starting state. That top wasn't tested for a second unstable direction, so a lower way may lie beside it. The polarisation is half the charge that a reversal moves along c, by Berry phases. Those phases, and the images' and the reversed state's energies, are at (¼, ¼, ¼). The steepest slope is the field along c at which the band's own path would run downhill throughout. Nothing is relaxed in a field, so it only estimates the intrinsic coercive field. Real films switch by nuclei and moving walls, at lower fields. The free path holds no atoms, and its barrier depends on the cell's size. It was searched with PET-MAD, on which its way between the saddles rests. The other methods have only the saddle that is highest in the main one.", "known_errors": ["The checks against measurements give mean differences, for r²SCAN+rVV10 unless another method is named. Our marks were set beforehand. A value's is in brackets, and changes between compositions or stresses have to be within 50% of their size, with 80% going the right way.", "The polarisation by the tetragonal route, against spontaneous ones inferred from Y-doped HfO2 films: 12% off on 3 values (mark 20%). This met our marks.", "That polarisation, against √3 times the remanent one of (111) HfO2 films with Ce, Y or Zr: 2.1 times as large on 5 values (mark 20%); the changes are 46% off; 2 of 2 go the right way. This missed our marks. A remanent value counts only the part of a film that is polar and switches.", "The steepest slope of a uniform reversal's energy against its polarisation, on the route where it's least, against the coercive fields along c of (111) HfO2 films with Ce, Y or Zr: 7.7 times as large on 5 values (mark 50%). This missed our marks. Films switch by nuclei and moving walls.", "Barriers have no measured values. Other dopants weren't checked, nor the effects of vacancies or strain.", "VASP's r²SCAN+rVV10 differs by 4% on 22 barriers (of 74 meV per formula unit on average).", "In undoped crystals, on 24 barriers (of 106 meV per formula unit on average), the differences from the RPA are 5% for r²SCAN+rVV10, 7% for r²SCAN, 5% for PBEsol, 9% for LDA and 12% for HSE06.", "The free path is searched twice, the second time harder, and the lower sound one is kept. ", "Our DFT code warns that the Berry phases' mesh is coarse, but 2×2×4 k-points changed 15 polarisations by 0.3% at most.", "Another quasi-random arrangement of the dopants changed 48 uniform barriers by 11% on average, and 37 meV per formula unit at most."], "doubts": ["Some of these results are doubtful; see the notes after them."], "starting_state": {"r²SCAN+rVV10": {"a_b_c_A": [5.266, 5.064, 5.087], "angles_deg": [90.7, 90.7, 90.6], "volume_per_cation_site_A3": 33.91, "by_element": {"Mg": {"coordination": 5.4, "bond_A": 2.113, "bader_charge_e": 1.77}, "Hf": {"coordination": 6.7, "bond_A": 2.134, "bader_charge_e": 2.73}, "Zr": {"coordination": 6.6, "bond_A": 2.148, "bader_charge_e": 2.69}, "O": {"coordination": 3.4, "bond_A": 2.14, "bader_charge_e": -1.36}}, "mean_anion_shifts_from_fluorite_A": {"tetragonal_along_a": 0.348, "polar_along_c": 0.263, "antipolar_along_c": 0.262}, "mean_stress_in_the_plane_GPa": 3.8}, "gap_eV": {"r²SCAN+rVV10": 4.09, "HSE06": 5.24}}, "uniform_reversal": {"by the tetragonal structure": {"motion": "The threefold oxygens go back through their fluorite sites, and the same layers end polar.", "barrier_meV_per_formula_unit": {"r²SCAN+rVV10": 42.1, "r²SCAN": 42.5, "PBEsol": 40.5, "LDA": 37.9, "HSE06": 42.4}, "polarisation_uC_per_cm2": {"r²SCAN+rVV10": 47.2, "r²SCAN": 45.3, "PBEsol": 47.9, "LDA": 49.9}, "steepest_slope_as_a_field_there_and_back_MV_per_cm": {"r²SCAN+rVV10": [11.4, 10.4], "r²SCAN": [11.4, 9.5], "PBEsol": [11.1, 10.5], "LDA": [10.7, 9.9]}, "reversed_state's_energy_meV_per_formula_unit": {"r²SCAN+rVV10": 8.5, "r²SCAN": 8.4, "PBEsol": 7.3, "LDA": 7.5}, "r²SCAN+rVV10": {"tetragonal_minimum": "a distorted one, in which only 59% of the Hf and Zr that could have eight bonds keep them", "polarisation_normal_to_the_film_uC_per_cm2": 27.2, "anions'_mean_travel_against_the_cations_A": 0.519, "effective_charge_of_an_anion_over_that_travel_e": -1.96, "images": {"charge_switched_uC_per_cm2": [0.0, 6.9, 14.0, 21.1, 28.4, 41.0, 49.6, 57.3, 68.4, 74.8, 81.7, 88.3, 94.4], "energy_meV_per_formula_unit": [0.0, 7.6, 24.1, 37.6, 41.9, 35.3, 30.1, 36.2, 41.5, 39.4, 29.8, 15.6, 8.5], "largest_force_left_eV_per_A": 0.04}}, "top": {"r²SCAN+rVV10": {"a_b_c_A": [5.222, 5.085, 5.08], "angles_deg": [90.6, 91.3, 90.9], "volume_per_cation_site_A3": 33.7, "by_element": {"Mg": {"coordination": 4.6, "bond_A": 2.066, "bader_charge_e": 1.77}, "Hf": {"coordination": 6.3, "bond_A": 2.124, "bader_charge_e": 2.73}, "Zr": {"coordination": 6.4, "bond_A": 2.145, "bader_charge_e": 2.69}, "O": {"coordination": 3.2, "bond_A": 2.133, "bader_charge_e": -1.36}}, "mean_anion_shifts_from_fluorite_A": {"tetragonal_along_a": 0.291, "polar_along_c": 0.099, "antipolar_along_c": 0.077}, "mean_stress_in_the_plane_GPa": 2.3}, "gap_eV": {"r²SCAN+rVV10": 4.57, "HSE06": 5.72}}}, "with the layers changing roles": {"motion": "The spacer layers turn polar as the polar ones turn into spacers. Halfway is the Pbcn structure, or the tetragonal one where the antipolar shift vanishes.", "barrier_meV_per_formula_unit": {"r²SCAN+rVV10": 79.3, "r²SCAN": 57.5, "PBEsol": 75.7, "HSE06": 52.2}, "HSE06_along_the_band": {"about": "The r²SCAN+rVV10 top is image 7, where the start is 0. HSE06 was run on each inner image whose r²SCAN+rVV10 energy over the start is positive and exceeds 80% of HSE06's at that top, and its highest counts as its top. Its own path wasn't relaxed.", "energy_by_image_meV_per_formula_unit": {"3": 38.7, "4": 45.6, "5": 47.1, "6": 52.2, "7": 51.4, "8": 51.5, "9": 44.9, "10": 31.7}}, "another_way": "In r²SCAN+rVV10 this band keeps an antipolar shift halfway, as the Pbcn structure does. A second band to the same state, begun by the tetragonal structure, has a barrier of 52.5 meV per formula unit. So this route's other values aren't for the lowest way to that state.", "polarisation_uC_per_cm2": {"r²SCAN+rVV10": 48.2, "r²SCAN": 45.8, "PBEsol": 48.6, "LDA": 50.8}, "steepest_slope_as_a_field_there_and_back_MV_per_cm": {"r²SCAN": [11.5, 9.4], "PBEsol": [11.8, 10.2]}, "reversed_state's_energy_meV_per_formula_unit": {"r²SCAN+rVV10": 14.9, "r²SCAN": 14.5, "PBEsol": 15.4, "LDA": 17.4}, "no_field": "In r²SCAN+rVV10 and LDA the band takes another way, or is too irregular for one.", "antipolar_shift_near_halfway_A": {"r²SCAN+rVV10": 0.24, "r²SCAN": 0.29, "PBEsol": 0.22, "LDA": 0.0}, "r²SCAN+rVV10": {"polarisation_normal_to_the_film_uC_per_cm2": 27.8, "anions'_mean_travel_against_the_cations_A": 0.529, "effective_charge_of_an_anion_over_that_travel_e": -1.96, "images": {"charge_switched_uC_per_cm2": [0.0, 8.2, 17.2, 26.0, 33.9, 41.0, 53.0, 48.9, 60.3, 70.0, 79.2, 88.2, 96.4], "energy_meV_per_formula_unit": [0.0, 10.5, 35.7, 58.4, 71.7, 77.7, 79.0, 79.4, 75.5, 62.3, 42.3, 23.0, 14.9], "largest_force_left_eV_per_A": 0.07}}, "top": {"r²SCAN+rVV10": {"a_b_c_A": [5.435, 5.036, 5.148], "angles_deg": [90.3, 88.2, 89.0], "volume_per_cation_site_A3": 35.2, "by_element": {"Mg": {"coordination": 4.9, "bond_A": 2.063, "bader_charge_e": 1.76}, "Hf": {"coordination": 5.8, "bond_A": 2.091, "bader_charge_e": 2.73}, "Zr": {"coordination": 5.8, "bond_A": 2.111, "bader_charge_e": 2.69}, "O": {"coordination": 2.9, "bond_A": 2.102, "bader_charge_e": -1.36}}, "mean_anion_shifts_from_fluorite_A": {"tetragonal_along_a": 0.415, "polar_along_c": -0.005, "antipolar_along_c": 0.236}, "mean_stress_in_the_plane_GPa": 2.4}, "gap_eV": {"r²SCAN+rVV10": 4.37, "HSE06": 5.53}}}, "across the cation planes": {"motion": "The threefold oxygens go on through a plane of cations, by the Pbcm structure. That moves charge the opposite way to the other two routes.", "barrier_meV_per_formula_unit": {"r²SCAN+rVV10": 150.8, "r²SCAN": 160.8, "PBEsol": 151.0, "LDA": 151.5, "HSE06": 176.0}, "polarisation_uC_per_cm2": {"r²SCAN+rVV10": 67.7, "r²SCAN": 69.1, "PBEsol": 67.4, "LDA": 67.2}, "steepest_slope_as_a_field_there_and_back_MV_per_cm": {"r²SCAN+rVV10": [16.5, 15.8], "r²SCAN": [17.2, 16.4], "PBEsol": [16.9, 16.2], "LDA": [18.2, 17.0]}, "reversed_state's_energy_meV_per_formula_unit": {"r²SCAN+rVV10": -0.1, "r²SCAN": -0.5, "PBEsol": -0.4, "LDA": -0.3}, "r²SCAN+rVV10": {"polarisation_normal_to_the_film_uC_per_cm2": 39.0, "anions'_mean_travel_against_the_cations_A": 0.725, "effective_charge_of_an_anion_over_that_travel_e": -2.01, "images": {"charge_switched_uC_per_cm2": [0.0, 7.8, 18.4, 32.0, 48.3, 66.4, 85.4, 102.5, 116.5, 127.3, 135.4], "energy_meV_per_formula_unit": [0.0, 8.7, 37.7, 85.0, 131.1, 150.3, 131.0, 85.9, 39.3, 9.2, -0.1], "largest_force_left_eV_per_A": 0.07}}, "top": {"r²SCAN+rVV10": {"a_b_c_A": [5.298, 5.015, 5.027], "angles_deg": [92.0, 91.0, 90.7], "volume_per_cation_site_A3": 33.37, "by_element": {"Mg": {"coordination": 5.0, "bond_A": 2.047, "bader_charge_e": 1.76}, "Hf": {"coordination": 6.2, "bond_A": 2.124, "bader_charge_e": 2.72}, "Zr": {"coordination": 6.0, "bond_A": 2.126, "bader_charge_e": 2.67}, "O": {"coordination": 3.1, "bond_A": 2.112, "bader_charge_e": -1.35}}, "mean_anion_shifts_from_fluorite_A": {"tetragonal_along_a": 0.345, "polar_along_c": 0.612, "antipolar_along_c": 0.612}, "mean_stress_in_the_plane_GPa": 4.6}, "gap_eV": {"r²SCAN+rVV10": 3.96, "HSE06": 5.03}}}}, "easiest_uniform_route": {"r²SCAN+rVV10": "by the tetragonal structure", "r²SCAN": "by the tetragonal structure", "PBEsol": "by the tetragonal structure", "HSE06": "by the tetragonal structure", "note": "r²SCAN+rVV10 counts the second band with the layers changing roles. The other methods have only the first bands."}, "lowest_free_path_found": {"search": "PET-MAD relaxed 14 paths, towards 3 reversed states. The one that was kept, by its r²SCAN+rVV10 top, began as the route with the layers changing roles, taken as a moving front. It has 1 high summit in PET-MAD, of which r²SCAN+rVV10 refined 1. No path began from the second, lower band with the layers changing roles, which might have led to a lower one.", "barrier_meV_per_formula_unit": {"r²SCAN+rVV10": 37.4, "r²SCAN": 38.4, "PBEsol": 35.3, "LDA": 30.0, "HSE06": 38.4}, "r²SCAN+rVV10": {"barrier_eV_per_cell": 1.2, "barrier_over_the_lowest_uniform_one": 0.89, "rows_of_oxygen_at_the_top": {"under a fifth of the way": 8, "on their way": 7, "over four fifths of the way": 1}}, "top": {"r²SCAN+rVV10": {"a_b_c_A": [5.212, 5.085, 5.077], "angles_deg": [90.6, 91.5, 91.0], "volume_per_cation_site_A3": 33.62, "by_element": {"Mg": {"coordination": 4.7, "bond_A": 2.063, "bader_charge_e": 1.77}, "Hf": {"coordination": 6.4, "bond_A": 2.129, "bader_charge_e": 2.73}, "Zr": {"coordination": 6.4, "bond_A": 2.147, "bader_charge_e": 2.69}, "O": {"coordination": 3.2, "bond_A": 2.136, "bader_charge_e": -1.36}}, "mean_anion_shifts_from_fluorite_A": {"tetragonal_along_a": 0.283, "polar_along_c": 0.089, "antipolar_along_c": 0.051}, "mean_stress_in_the_plane_GPa": 2.2}, "gap_eV": {"r²SCAN+rVV10": 4.59, "HSE06": 5.74}}}, "changes": {"from": "Hf0.5Zr0.5O2 with Mg on 3.12% of the cation sites and compensating vacancies on 1.56% of the O sites, as a (111) film at 0% biaxial strain", "the barrier to uniform reversal by the tetragonal structure, in meV per formula unit": {"r²SCAN+rVV10": -6.9, "r²SCAN": -6.6, "PBEsol": -5.9, "LDA": -5.0, "HSE06": -4.5, "methods_agree_on_the_sign": "yes"}, "the barrier to uniform reversal with the layers changing roles, in meV per formula unit": "Not compared, as the two cases' bands pass by different structures halfway.", "the barrier to uniform reversal across the cation planes, in meV per formula unit": {"r²SCAN+rVV10": 4.8, "r²SCAN": 4.1, "PBEsol": 3.2, "LDA": 4.5, "HSE06": 3.8, "methods_agree_on_the_sign": "yes"}, "the barrier on the lowest free path found, in meV per formula unit": {"r²SCAN+rVV10": -7.9, "r²SCAN": -7.7, "PBEsol": -7.8, "LDA": -8.3, "HSE06": -5.9, "methods_agree_on_the_sign": "yes", "note": "The two paths lead to different reversed states, by different routes, which the methods can rank differently. The two paths differ in kind, as only one has its rows in step at its top."}, "the polarisation that reverses by the tetragonal structure, in μC/cm²": {"r²SCAN+rVV10": -2.3, "r²SCAN": -2.5, "PBEsol": -2.2, "LDA": -2.0, "methods_agree_on_the_sign": "yes"}, "the polarisation that reverses across the cation planes, in μC/cm²": {"r²SCAN+rVV10": 1.4, "r²SCAN": 1.5, "PBEsol": 1.4, "LDA": 1.2, "methods_agree_on_the_sign": "yes"}}, "r²SCAN+rVV10_structure_at_the_top_by_the_tetragonal_structure": {"cell_A": [[10.443, -0.009, -0.092], [-0.145, 10.168, -0.092], [-0.145, -0.009, 10.159]], "fractional_positions": {"Mg": "0.0193 0.0210 0.0289", "Hf": "0.0096 0.0083 0.5083; 0.9968 0.2459 0.7692; 0.0080 0.5069 0.5069; 0.9992 0.7597 0.2595; 0.2526 0.2459 0.5077; 0.2561 0.7480 0.5050; 0.4896 0.2488 0.2629; 0.4908 0.2492 0.7578; 0.5056 0.4964 0.0138; 0.5071 0.5030 0.5130; 0.4914 0.7449 0.2587; 0.7404 0.0103 0.7534; 0.7625 0.2403 0.0084; 0.7612 0.2439 0.5083; 0.7381 0.7450 0.0234", "Zr": "0.9944 0.2486 0.2599; 0.9987 0.5097 0.0200; 0.0067 0.7385 0.7540; 0.2475 0.9973 0.2554; 0.2371 0.9962 0.7632; 0.2537 0.2389 0.0049; 0.2446 0.4995 0.2568; 0.2402 0.4921 0.7628; 0.2532 0.7446 0.0044; 0.5086 0.0046 0.0071; 0.5039 0.0080 0.5063; 0.4932 0.7471 0.7562; 0.7486 0.0015 0.2536; 0.7445 0.4984 0.2701; 0.7462 0.5011 0.7672; 0.7527 0.7517 0.5153", "O": "0.1528 0.1419 0.1484; 0.1039 0.1376 0.3934; 0.1477 0.1321 0.6405; 0.1082 0.1238 0.8894; 0.0867 0.3923 0.1545; 0.1589 0.3915 0.4044; 0.0826 0.3845 0.6509; 0.1534 0.3720 0.8957; 0.1457 0.6360 0.1368; 0.1018 0.6375 0.3871; 0.1485 0.6336 0.6374; 0.1023 0.6152 0.8858; 0.0962 0.8905 0.1539; 0.1593 0.8900 0.4024; 0.0895 0.8843 0.6451; 0.1381 0.8665 0.8905; 0.4008 0.1161 0.1363; 0.3538 0.1246 0.3861; 0.3956 0.1222 0.6336; 0.3577 0.1175 0.8851; 0.3398 0.3649 0.1465; 0.4057 0.3705 0.3981; 0.3391 0.3661 0.6472; 0.4048 0.3672 0.8962; 0.3956 0.6187 0.1290; 0.3518 0.6270 0.3771; 0.3979 0.6250 0.6249; 0.3501 0.6228 0.8767; 0.3454 0.8640 0.1442; 0.4070 0.8700 0.3929; 0.3403 0.8677 0.6467; 0.4059 0.8683 0.8948; 0.6491 0.1283 0.1313; 0.6053 0.1343 0.3820; 0.6429 0.1387 0.6324; 0.6058 0.1349 0.8815; 0.5854 0.3879 0.1642; 0.6589 0.3890 0.4179; 0.5833 0.3992 0.6683; 0.6626 0.3924 0.9190; 0.6425 0.6270 0.1470; 0.5998 0.6356 0.3934; 0.6504 0.6354 0.6446; 0.5977 0.6343 0.8951; 0.5950 0.8764 0.1443; 0.6615 0.8888 0.4005; 0.5921 0.8893 0.6484; 0.6744 0.8916 0.9033; 0.8969 0.1236 0.1360; 0.8567 0.1170 0.3861; 0.8962 0.1127 0.6353; 0.8564 0.1165 0.8823; 0.8367 0.3637 0.1582; 0.9068 0.3633 0.4091; 0.8288 0.3491 0.6689; 0.9068 0.3696 0.9068; 0.8929 0.6193 0.1503; 0.8504 0.6168 0.4030; 0.9008 0.6018 0.6483; 0.8569 0.6519 0.8952; 0.8471 0.8659 0.1430; 0.9089 0.8647 0.4053; 0.8432 0.8547 0.6797"}}, "notes_on_the_results": {"doubts": ["In LDA the band with the layers changing roles settled on another way than in r²SCAN+rVV10, so its top (49.8 meV per formula unit) isn't counted as this route's barrier.", "In r²SCAN+rVV10 and PBEsol the band with the layers changing roles turns sharply at its highest image, which thus wasn't climbing when the band ended. So that barrier is only that image's height, and may be no saddle's.", "The free path's top lies at 1.97 eV a cell in PET-MAD and 1.19 in r²SCAN+rVV10, where an atom has moved 0.55 Å from the path. So the search is a poor guide here, and it wasn't tested that this saddle still joins the two states."]}, "run_times": ["tighter r²SCAN+rVV10 relaxations of the phases in our DFT code, 6 runs (95 atoms): 81 to 233 s each on 8 vCPUs (AMD EPYC, Intel Xeon).", "one route's r²SCAN+rVV10 relaxations and elastic bands in our DFT code, with starts and steps from PET-MAD, 5 runs (95 atoms): 738 to 2,110 s each on 8 vCPUs (Intel Xeon).", "a search for paths with PET-MAD, and its r²SCAN+rVV10 saddles in our DFT code, 2 runs (95 atoms): 550 to 1,915 s each on 16 vCPUs (AMD EPYC, Intel Xeon).", "r²SCAN+rVV10 single points in our DFT code, with a search for lower electronic states and Bader charges (95 atoms): 1,749 s on 8 vCPUs (Intel Xeon).", "the phases, bands and saddle relaxed again in r²SCAN, in our DFT code, with steps from PET-MAD (95 atoms): 11,990 s on 8 vCPUs (Intel Xeon).", "tighter r²SCAN relaxations of the phases in our DFT code (95 atoms): 357 s on 8 vCPUs (Intel Xeon).", "r²SCAN single points in our DFT code, with a search for lower electronic states (95 atoms): 964 s on 8 vCPUs (Intel Xeon).", "the phases, bands and saddle relaxed again in PBEsol, in our DFT code, with steps from PET-MAD (95 atoms): 5,197 s on 8 vCPUs (Intel Xeon).", "tighter PBEsol relaxations of the phases in our DFT code (95 atoms): 237 s on 8 vCPUs (Intel Xeon).", "PBEsol single points in our DFT code, with a search for lower electronic states (95 atoms): 868 s on 8 vCPUs (Intel Xeon).", "the phases, bands and saddle relaxed again in LDA, in our DFT code, with steps from PET-MAD (95 atoms): 3,846 s on 8 vCPUs (Intel Xeon).", "tighter LDA relaxations of the phases in our DFT code (95 atoms): 230 s on 8 vCPUs (AMD EPYC).", "LDA single points in our DFT code, with a search for lower electronic states (95 atoms): 197 s on 8 vCPUs (AMD EPYC).", "HSE06 single points in our DFT code, with a search for lower electronic states (95 atoms): 4,202 s on 16 vCPUs (Intel Xeon).", "r²SCAN+rVV10 single points in our DFT code, with a search for lower electronic states and Berry phases (95 atoms): 1,682 s on 8 vCPUs (AMD EPYC).", "r²SCAN single points in our DFT code, with a search for lower electronic states and Berry phases (95 atoms): 2,262 s on 8 vCPUs (AMD EPYC).", "PBEsol single points in our DFT code, with a search for lower electronic states and Berry phases (95 atoms): 1,436 s on 8 vCPUs (Intel Xeon).", "LDA single points in our DFT code, with a search for lower electronic states and Berry phases (95 atoms): 704 s on 8 vCPUs (Intel Xeon).", "r²SCAN+rVV10 single points in our DFT code, with a search for lower electronic states (95 atoms): 290 s on 8 vCPUs (Intel Xeon).", "HSE06 single points in our DFT code, with a search for lower electronic states (95 atoms): 82 s on one H100."]}